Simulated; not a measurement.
{"formula": "Sc6BiAs2Te3", "space_group": "C2/m", "property": "Bader charges", "method": {"name": "r²SCAN, with Bader's analysis of the density", "program": "our DFT code", "known_error": "In our tests on over 100 crystals, our DFT code's and VASP's mean charges of an element differed by 0.01 e in the median, and by about 0.3 e at most, in perchlorates, where our DFT code's match a calculation with all the electrons."}, "notes": ["A Bader charge is not an oxidation state: in a salt it's usually smaller, and in an alloy it also counts how the atoms share the space.", "Our own script averages the atoms' charges, and gives any maximum of the density on a bond between two like atoms of a non-metal or metalloid to those atoms.", "Electrons between the atoms, as in an electride, count as an atom's unless the density has a maximum there.", "The values leave out spin–orbit coupling."], "structure": {"cell": {"a": 17.888, "b": 4.05, "c": 8.23, "beta": 103.81}, "sites": [["Sc", "4i", 0.1715, 0, 0.1208], ["Sc", "4i", 0.1769, 0, 0.5667], ["Sc", "4i", 0.4851, 0, 0.7418], ["Bi", "2a", 0, 0, 0], ["As", "4i", 0.3313, 0, 0.6612], ["Te", "2c", 0, 0, 0.5], ["Te", "4i", 0.3379, 0, 0.165]], "relaxed_in": "r²SCAN", "starting_structure": "a calculated one from the Alexandria database"}, "values": {"mean_charges_e": {"Sc": 1.59, "Bi": -1.54, "As": -1.95, "Te": -1.36}, "mean_basin_volumes_Å3": {"Sc": 12.1, "Bi": 38.1, "As": 32.1, "Te": 38.1}}, "ground_state": {"method": "r²SCAN", "program": "our DFT code", "energy_above_hull_meV_per_atom": 47, "magnetic_order": "none"}, "run_times": {"this_property": ["Our DFT code, r²SCAN single point with Bader charges (12 atoms, 288 k-points): 22 s on 16 vCPUs (AMD EPYC)."]}}